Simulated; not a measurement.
{"formula": "RuMo2Se4", "space_group": "P-1", "property": "point defect", "of": {"defect": "F on Se's site", "site": ["Se", "2i", 0.2769, 0.7873, 0.7835]}, "method": {"name": "r²SCAN supercell at one k-point, searched from several starting structures in PBEsol, corrected for its size, and set against HSE06's band edges", "program": "VASP 6.6.1, with our DFT code for the band edges and the permittivity, our DFT code for the search for higher spins, and pydefect 0.10.1 for the correction"}, "notes": ["F₂ is taken as no richer than at 1000 K and 1 bar, and all else is at 0 K.", "Only the nearest neighbours are listed, so longer bonds may be left out."], "caution": "Some of these results are doubtful; see the notes after them.", "values": {"host_band_gap_eV": 0.91, "stable_charges": [1, 0], "further_charges_may_be_stable": true, "transition_levels": [{"charges": "+1/0", "above_valence_band_eV": 0.65, "below_conduction_band_eV": 0.26}], "formation_energy_with_fermi_level_at_valence_band_top_eV": {"+1": 0.67, "0": 1.32}, "formation_energy_with_fermi_level_in_mid_gap_eV": 1.12, "growth_for_these_energies": {"favours_the_defect": "most", "chemical_potentials_from_elements_at_0_K_eV": {"F": -3.46, "Se": -1.16}, "in_equilibrium_with": ["elemental Mo", "solid MoF₃ from the Materials Project", "solid MoRu₃ from the Materials Project"]}, "unpaired_electrons": {"+1": 0, "0": 1}, "capture_of_a_carrier": {"charge_before": 0, "captures": "hole", "zero_phonon_line_eV": 0.65, "relaxation_energy_eV": 0.27, "mean_phonon_energy_meV": 17, "huang_rhys_factor": 16.1, "classical_barrier_to_nonradiative_capture_eV": 0.13, "emission_peak_if_radiative_eV": 0.38, "emission_width_at_300_K_eV": 0.29}}, "structure": {"cell": {"a": 6.705, "b": 6.709, "c": 6.814, "alpha": 92.14, "beta": 94.38, "gamma": 94.02}, "sites": [["Ru", "2i", 0.0504, 0.4108, 0.238], ["Mo", "2i", 0.0845, 0.7625, 0.448], ["Mo", "2i", 0.2633, 0.4589, 0.5906], ["Se", "2i", 0.1222, 0.285, 0.8825], ["Se", "2i", 0.2304, 0.1311, 0.3809], ["Se", "2i", 0.2769, 0.7873, 0.7835], ["Se", "2i", 0.3705, 0.6265, 0.2716]], "relaxed_in": "r²SCAN", "starting_structure": "a calculated one from the Materials Project"}, "ground_state": {"method": "r²SCAN", "program": "our DFT code", "energy_above_hull_meV_per_atom": 0, "magnetic_order": "none"}, "notes_on_the_results": {"notes": ["Charges from +1 to −1 were calculated, in a supercell of 56 atoms whose images lie 10.9 Å apart. There, at one mean-value k-point, away from Γ, VASP relaxed 13 defect structures with PBEsol, and then, with r²SCAN, the best at each charge that the defect held. A relaxation stops, often at its first step in the second functional, once it is predicted to gain under 4 meV more in the first or 8 meV in the second, and that gain is counted. One that runs out of steps may have up to 50 meV left. The size correction (after Kumagai and Oba) uses a static permittivity of 13.6 to 18.0 by axis. Of three sites it is on the one that is lowest at a charge of +1, by 0.42 and 0.50 eV in PBEsol. Its other charges were started only there, and on another site its levels may differ. Of the four sites that Se has, only three were calculated.", "Aligned by the mean electrostatic potential, HSE06's valence-band top lies 0.16 eV below r²SCAN's, and its conduction-band bottom 0.16 eV above r²SCAN's, whose gap is 0.59 eV with the supercell's settings. Unless it is said below, a deep level stays put while those edges move, so its depth changes by that edge's shift.", "It isn't known whether the defect can turn negative.", "At a charge of +1, it has 2 Mo at 2.20 Å and 1 Ru at 2.24 Å, where Se had 1 Ru at 2.48 Å and 2 Mo at 2.52 Å, and lies 0.4 Å off the site. At a charge of 0, with one unpaired electron and 66% of the atoms' spin on one Ru, it has 2 Mo at 2.16 Å, where Se had 1 Ru at 2.48 Å and 2 Mo at 2.52 Å (of which 1 Ru is now 2.71 Å away), and lies 0.6 Å off the site.", "Where a closed shell's last filled and first empty orbitals lay close in energy and were at least partly localised, our DFT code relaxed it in r²SCAN both without spin and as a triplet. For the charge of −1, where they lay 0.14 eV apart, the triplet puts an electron into the conduction band, and so isn't counted as a state of the defect; its total energy is 0.13 eV lower than the closed shell's. With the true, wider gap the defect might hold such a triplet, so the spin at −1 is unsure in r²SCAN. No state with opposed spins and no net moment was sought.", "For the charge of −1 the higher spin is passed over only for how its spread carriers are counted. With the true, wider gap the defect might hold them otherwise than in r²SCAN, and that spin might then be the lower. So the energy at a charge of −1 turns on that, and isn't settled.", "At a charge of 0 the defect can capture a hole from the valence-band top, which frees 0.65 eV. The atoms then move, by 2.5 amu^½ Å in mass-weighted distance, and give 0.27 eV to phonons, so the emission peaks at 0.38 eV. By the forces that set off that motion, the phonons' mean energy is 17 meV, and so the Huang–Rhys factor is 16. That makes the band 0.16 eV wide at half its height in the cold, and 0.29 eV at 300 K. The two states' parabolas cross 0.13 eV up, which is the classical barrier to capture without light. Any error in HSE06's gap passes into these energies. Stiff modes rule the phonons' mean energy, so the Huang–Rhys factor is a lower bound. In our tests in GaN, this method's emission peaks were 0.15 to 0.9 eV too low.", "At a charge of −1 the extra electrons spread widely from each of the search's usual starting structures that settled in PBEsol, whose conduction band lies too low. So four distorted starting structures were relaxed again at a k-point where that band lies 0.21 eV higher. None gave a settled structure with those electrons localised in the gap. A DX centre isn't ruled out.", "This method gives each carrier all of its band edge's move from r²SCAN to HSE06, or none of it, though a carrier may really take a part. Carriers in a wide orbital are given all of it, which raises the calculated state by 0.3 eV at a charge of −1, and may be too much. So the energy at a charge of −1 turns on that, and isn't settled.", "These numbers aren't settled, and are only for information. With the Fermi level at the valence-band top, the formation energy came out at 2.73 eV at a charge of −1.", "The remaining notes are on the crystal's structure and ground state.", "At its size, the gap in r²SCAN is typically 20 to 40% too narrow, by our tests, and can be under half the real one."], "on_the_method": {"known_error": "Twenty donors' levels were 0.15 eV from measured ones on average, but the seven deeper than 0.1 eV were 0.4 off and the worst 1.4; formation energies were 0.5 eV off for Schottky and Frenkel pairs, nearly all in halides, and a like calculation of neutral oxygen vacancies was 0.8 eV off."}}, "run_times": {"this_property": ["Our DFT code, r²SCAN single point (14 atoms, 36 k-points): 13 s on 4 vCPUs (AMD EPYC).", "Our DFT code, HSE06 single point with band energies (14 atoms, 48 k-points, bands at 1 k-point): 6.0 min on 16 vCPUs (AMD EPYC).", "Our DFT code, HSE06 single point (14 atoms, 48 k-points): 3.4 min on 16 vCPUs (Intel Xeon).", "Our DFT code, r²SCAN single point with band energies (14 atoms, 72 k-points, bands at 4 k-points): 12 s on 16 vCPUs (Intel Xeon).", "Our DFT code, r²SCAN DFPT Γ-point phonons, permittivity and Born charges with their ground state (14 atoms, 128 k-points, further k-points of its own for the field's response): 6.6 min on 16 vCPUs (AMD EPYC).", "pydefect, finite-size charge corrections, 15 runs: 2 to 3 s each on 4 vCPUs (AMD EPYC), summing to 41 s.", "Our DFT code, r²SCAN relaxation of a supercell's atoms, to compare its spins, 2 runs (56 atoms, 1 k-point): 1.9 min (2 steps) and 5.4 min (spin-polarised, 3 steps) on 4 vCPUs (Intel Xeon).", "Its runs, timed or not, include those on the perfect crystal, and any on an element, but not those behind its hull of competing phases."]}}